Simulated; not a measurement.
{"material": "amorphous Sn₀.₆Sc₀.₄O₁.₈ on 4H-SiC", "family": "amorphous insulators on GaN and silicon carbide", "design": {"channel": "4H-SiC", "host": "Sn", "guest": "Sc", "share": 0.4, "nitrogen": 0}, "what": "one periodic stack of amorphous Sn₀.₆Sc₀.₄O₁.₈ and 4H-SiC(0001), with two interfaces", "formula": "Sc14Sn21C120H24O75Si120", "method": "Quenched from the melt with the learned potential PET-MAD, and partly relaxed in r²SCAN with the channel's inner planes held. The barriers use this stack's line-up, HSE06 edges for the channel, and dielectric-dependent PBE0 edges for the vibrating glass. The channel is two mirrored halves, whose backs are capped with hydrogen and face each other across a gap.", "check_against_measurements": {"summary": "Barriers for holes were compared with 18 photoemission values from three groups, mostly of simple oxides on GaN. A change of insulator within one group's values was 0.63 eV off, against 1.03 eV for predicting no change, but among the metal oxides alone it was hardly better than predicting no change. Barriers for electrons failed the same check (1.6 eV off, no better than no change), and oxynitrides, the interface's own dipole and the other properties are unchecked.", "properties": {"barrier for holes": {"bar": "missed, with an error in a change of 0.63 eV, where 0.5 was allowed and predicting no change gives 1.03", "least_change_taken_as_resolved": "0.65 eV"}}, "failed": {"barrier for electrons": "an error in a change of 1.63 eV, against a bar of 0.50 and 1.60 for predicting no change"}}, "known_limit": "Against 12 measured cases on GaN and SiC, ten of this method's conduction edges were within about 0.8 eV, as often high as low. MgO's was about 3 eV too low, and that of an oxide of Al and Ti 1.5 eV too high. So a change in the barrier for electrons between insulators was no better than predicting none.", "caveats": ["By our own rule, a cell is partly crystallised if its cations' strongest Bragg peak is over half a perfect crystal's. Glassy ones have 0.15 to 0.4 of it, and some lie between.", "The hybrid's gaps of these glasses can miss those of real films by about 2 eV either way. Silica's is 9.9 eV against a measured 8.9 (Afanas'ev and Stesmans, 2000), and MgO's barriers on GaN are 2.3 eV for holes and 0.1 for electrons, against a measured 1.2 and 2.8 (Supardan and colleagues, 2019)."], "quench_ps": 13.8, "partly_crystallised": false, "strongest_bragg_peak_of_the_cations": 0.294, "barriers_ev": {"electrons": -1.13, "holes": 1.965}, "r2scan_gap_at_one_k_point_ev": 0.803, "largest_force_left_ev_angstrom": 0.069, "structure_from_learned_potential": {"lattice_angstrom": [[9.228, 5.328, 0.0], [-9.228, 5.328, 0.0], [0.0, 0.0, 43.728]], "sites_fractional": [["Si", 0.9941, 0.4969, 0.6256], ["Si", 0.1632, 0.8296, 0.6278], ["Si", 0.9983, 0.0057, 0.6276], ["Si", 0.1693, 0.338, 0.6264], ["Si", 0.3317, 0.6666, 0.6276], ["Si", 0.3296, 0.1648, 0.6252], ["Si", 0.5005, 0.5014, 0.6267], ["Si", 0.6661, 0.8315, 0.6259], ["Si", 0.4951, 0.0009, 0.6277], ["Si", 0.6635, 0.332, 0.6258], ["Si", 0.8346, 0.6687, 0.6239], ["Si", 0.8262, 0.1617, 0.6258], ["C", 0.1642, 0.6642, 0.6128], ["C", 0.3288, 0.9966, 0.6124], ["C", 0.1652, 0.169, 0.6121], ["C", 0.3351, 0.5037, 0.6123], ["C", 0.4981, 0.8342, 0.6137], ["C", 0.4975, 0.3334, 0.6122], ["C", 0.6657, 0.6659, 0.6115], ["C", 0.8305, 0.9983, 0.6117], ["C", 0.6617, 0.1648, 0.6118], ["C", 0.8302, 0.4988, 0.6111], ["C", 0.0019, 0.838, 0.6127], ["C", 0.9972, 0.3308, 0.6129], ["Si", 0.1665, 0.6664, 0.5694], ["Si", 0.3323, 0.9989, 0.5692], ["Si", 0.1662, 0.1669, 0.5691], ["Si", 0.3338, 0.5009, 0.5692], ["Si", 0.4995, 0.8337, 0.5697], ["Si", 0.4996, 0.3336, 0.5691], ["Si", 0.6662, 0.6664, 0.5687], ["Si", 0.833, 0.9996, 0.5689], ["Si", 0.6654, 0.1659, 0.569], ["Si", 0.8326, 0.4995, 0.5685], ["Si", 0.0011, 0.835, 0.5693], ["Si", 0.9995, 0.3327, 0.5693], ["C", 0.1667, 0.5, 0.5549], ["C", 0.3333, 0.8333, 0.5549], ["C", 0.1667, 1.0, 0.5549], ["C", 0.3333, 0.3333, 0.5549], ["C", 0.5, 0.6667, 0.5549], ["C", 0.5, 0.1667, 0.5549], ["C", 0.6667, 0.5, 0.5549], ["C", 0.8333, 0.8333, 0.5549], ["C", 0.6667, 1.0, 0.5549], ["C", 0.8333, 0.3333, 0.5549], ["C", 0.0, 0.6667, 0.5549], ["C", 0.0, 0.1667, 0.5549], ["Si", 0.1667, 0.5, 0.5115], ["Si", 0.3333, 0.8333, 0.5115], ["Si", 0.1667, 1.0, 0.5115], ["Si", 0.3333, 0.3333, 0.5115], ["Si", 0.5, 0.6667, 0.5115], ["Si", 0.5, 0.1667, 0.5115], ["Si", 0.6667, 0.5, 0.5115], ["Si", 0.8333, 0.8333, 0.5115], ["Si", 0.6667, 1.0, 0.5115], ["Si", 0.8333, 0.3333, 0.5115], ["Si", 0.0, 0.6667, 0.5115], ["Si", 0.0, 0.1667, 0.5115], ["C", 0.1667, 0.6667, 0.4971], ["C", 0.3333, 0.0, 0.4971], ["C", 0.1667, 0.1667, 0.4971], ["C", 0.3333, 0.5, 0.4971], ["C", 0.5, 0.8333, 0.4971], ["C", 0.5, 0.3333, 0.4971], ["C", 0.6667, 0.6667, 0.4971], ["C", 0.8333, 0.0, 0.4971], ["C", 0.6667, 0.1667, 0.4971], ["C", 0.8333, 0.5, 0.4971], ["C", 0.0, 0.8333, 0.4971], ["C", 0.0, 0.3333, 0.4971], ["Si", 0.1667, 0.6667, 0.4539], ["Si", 0.3333, 0.0, 0.4539], ["Si", 0.1667, 0.1667, 0.4539], ["Si", 0.3333, 0.5, 0.4539], ["Si", 0.5, 0.8333, 0.4539], ["Si", 0.5, 0.3333, 0.4539], ["Si", 0.6667, 0.6667, 0.4539], ["Si", 0.8333, 0.0, 0.4539], ["Si", 0.6667, 0.1667, 0.4539], ["Si", 0.8333, 0.5, 0.4539], ["Si", 0.0, 0.8333, 0.4539], ["Si", 0.0, 0.3333, 0.4539], ["C", 1.0, 0.5, 0.4397], ["C", 0.1667, 0.8333, 0.4397], ["C", 0.0, 0.0, 0.4397], ["C", 0.1667, 0.3333, 0.4397], ["C", 0.3333, 0.6667, 0.4397], ["C", 0.3333, 0.1667, 0.4397], ["C", 0.5, 0.5, 0.4397], ["C", 0.6667, 0.8333, 0.4397], ["C", 0.5, 1.0, 0.4397], ["C", 0.6667, 0.3333, 0.4397], ["C", 0.8333, 0.6667, 0.4397], ["C", 0.8333, 0.1667, 0.4397], ["Si", 1.0, 0.5, 0.3964], ["Si", 0.1667, 0.8333, 0.3964], ["Si", 0.0, 0.0, 0.3964], ["Si", 0.1667, 0.3333, 0.3964], ["Si", 0.3333, 0.6667, 0.3964], ["Si", 0.3333, 0.1667, 0.3964], ["Si", 0.5, 0.5, 0.3964], ["Si", 0.6667, 0.8333, 0.3964], ["Si", 0.5, 1.0, 0.3964], ["Si", 0.6667, 0.3333, 0.3964], ["Si", 0.8333, 0.6667, 0.3964], ["Si", 0.8333, 0.1667, 0.3964], ["C", 0.1667, 0.6667, 0.382], ["C", 0.3333, 0.0, 0.382], ["C", 0.1667, 0.1667, 0.382], ["C", 0.3333, 0.5, 0.382], ["C", 0.5, 0.8333, 0.382], ["C", 0.5, 0.3333, 0.382], ["C", 0.6667, 0.6667, 0.382], ["C", 0.8333, 0.0, 0.382], ["C", 0.6667, 0.1667, 0.382], ["C", 0.8333, 0.5, 0.382], ["C", 0.0, 0.8333, 0.382], ["C", 0.0, 0.3333, 0.382], ["H", 0.1667, 0.6667, 0.3575], ["H", 0.3333, 0.0, 0.3575], ["H", 0.1667, 0.1667, 0.3575], ["H", 0.3333, 0.5, 0.3575], ["H", 0.5, 0.8333, 0.3575], ["H", 0.5, 0.3333, 0.3575], ["H", 0.6667, 0.6667, 0.3575], ["H", 0.8333, 0.0, 0.3575], ["H", 0.6667, 0.1667, 0.3575], ["H", 0.8333, 0.5, 0.3575], ["H", 0.0, 0.8333, 0.3575], ["H", 0.0, 0.3333, 0.3575], ["Si", 0.0008, 0.5021, 0.9999], ["Si", 0.1664, 0.8359, 0.9976], ["Si", 0.0018, 0.0038, 0.9979], ["Si", 0.1681, 0.3366, 0.9987], ["Si", 0.3304, 0.6669, 0.9999], ["Si", 0.3399, 0.1719, 0.997], ["Si", 0.5004, 0.5045, 0.9988], ["Si", 0.6694, 0.8411, 0.9998], ["Si", 0.5006, 0.0021, 0.9998], ["Si", 0.6692, 0.3372, 0.0007], ["Si", 0.8308, 0.6712, 0.9985], ["Si", 0.8379, 0.172, 0.9985], ["C", 0.1654, 0.6702, 0.014], ["C", 0.3334, 0.0023, 0.0131], ["C", 0.1709, 0.1698, 0.0124], ["C", 0.3334, 0.5022, 0.014], ["C", 0.4995, 0.8355, 0.0139], ["C", 0.5019, 0.3373, 0.0137], ["C", 0.667, 0.6718, 0.014], ["C", 0.8364, 0.0056, 0.0139], ["C", 0.6684, 0.1684, 0.0137], ["C", 0.8345, 0.5051, 0.0138], ["C", 0.0005, 0.8356, 0.0128], ["C", 0.0014, 0.3362, 0.0142], ["Si", 0.1663, 0.6675, 0.0572], ["Si", 0.3328, 0.0003, 0.0568], ["Si", 0.1677, 0.1671, 0.0564], ["Si", 0.3333, 0.5002, 0.0571], ["Si", 0.4998, 0.8336, 0.0573], ["Si", 0.4998, 0.3338, 0.057], ["Si", 0.6668, 0.6676, 0.0571], ["Si", 0.8342, 0.0012, 0.0571], ["Si", 0.6671, 0.1667, 0.0572], ["Si", 0.8336, 0.5013, 0.0572], ["Si", 0.0002, 0.8336, 0.0566], ["Si", 0.0003, 0.3336, 0.0573], ["C", 0.1667, 0.5, 0.0719], ["C", 0.3333, 0.8333, 0.0719], ["C", 0.1667, 1.0, 0.0719], ["C", 0.3333, 0.3333, 0.0719], ["C", 0.5, 0.6667, 0.0719], ["C", 0.5, 0.1667, 0.0719], ["C", 0.6667, 0.5, 0.0719], ["C", 0.8333, 0.8333, 0.0719], ["C", 0.6667, 1.0, 0.0719], ["C", 0.8333, 0.3333, 0.0719], ["C", 0.0, 0.6667, 0.0719], ["C", 0.0, 0.1667, 0.0719], ["Si", 0.1667, 0.5, 0.1152], ["Si", 0.3333, 0.8333, 0.1152], ["Si", 0.1667, 1.0, 0.1152], ["Si", 0.3333, 0.3333, 0.1152], ["Si", 0.5, 0.6667, 0.1152], ["Si", 0.5, 0.1667, 0.1152], ["Si", 0.6667, 0.5, 0.1152], ["Si", 0.8333, 0.8333, 0.1152], ["Si", 0.6667, 1.0, 0.1152], ["Si", 0.8333, 0.3333, 0.1152], ["Si", 0.0, 0.6667, 0.1152], ["Si", 0.0, 0.1667, 0.1152], ["C", 0.1667, 0.6667, 0.1296], ["C", 0.3333, 0.0, 0.1296], ["C", 0.1667, 0.1667, 0.1296], ["C", 0.3333, 0.5, 0.1296], ["C", 0.5, 0.8333, 0.1296], ["C", 0.5, 0.3333, 0.1296], ["C", 0.6667, 0.6667, 0.1296], ["C", 0.8333, 0.0, 0.1296], ["C", 0.6667, 0.1667, 0.1296], ["C", 0.8333, 0.5, 0.1296], ["C", 0.0, 0.8333, 0.1296], ["C", 0.0, 0.3333, 0.1296], ["Si", 0.1667, 0.6667, 0.1728], ["Si", 0.3333, 0.0, 0.1728], ["Si", 0.1667, 0.1667, 0.1728], ["Si", 0.3333, 0.5, 0.1728], ["Si", 0.5, 0.8333, 0.1728], ["Si", 0.5, 0.3333, 0.1728], ["Si", 0.6667, 0.6667, 0.1728], ["Si", 0.8333, 0.0, 0.1728], ["Si", 0.6667, 0.1667, 0.1728], ["Si", 0.8333, 0.5, 0.1728], ["Si", 0.0, 0.8333, 0.1728], ["Si", 0.0, 0.3333, 0.1728], ["C", 1.0, 0.5, 0.187], ["C", 0.1667, 0.8333, 0.187], ["C", 0.0, 0.0, 0.187], ["C", 0.1667, 0.3333, 0.187], ["C", 0.3333, 0.6667, 0.187], ["C", 0.3333, 0.1667, 0.187], ["C", 0.5, 0.5, 0.187], ["C", 0.6667, 0.8333, 0.187], ["C", 0.5, 1.0, 0.187], ["C", 0.6667, 0.3333, 0.187], ["C", 0.8333, 0.6667, 0.187], ["C", 0.8333, 0.1667, 0.187], ["Si", 1.0, 0.5, 0.2303], ["Si", 0.1667, 0.8333, 0.2303], ["Si", 0.0, 0.0, 0.2303], ["Si", 0.1667, 0.3333, 0.2303], ["Si", 0.3333, 0.6667, 0.2303], ["Si", 0.3333, 0.1667, 0.2303], ["Si", 0.5, 0.5, 0.2303], ["Si", 0.6667, 0.8333, 0.2303], ["Si", 0.5, 1.0, 0.2303], ["Si", 0.6667, 0.3333, 0.2303], ["Si", 0.8333, 0.6667, 0.2303], ["Si", 0.8333, 0.1667, 0.2303], ["C", 0.1667, 0.6667, 0.2447], ["C", 0.3333, 0.0, 0.2447], ["C", 0.1667, 0.1667, 0.2447], ["C", 0.3333, 0.5, 0.2447], ["C", 0.5, 0.8333, 0.2447], ["C", 0.5, 0.3333, 0.2447], ["C", 0.6667, 0.6667, 0.2447], ["C", 0.8333, 0.0, 0.2447], ["C", 0.6667, 0.1667, 0.2447], ["C", 0.8333, 0.5, 0.2447], ["C", 0.0, 0.8333, 0.2447], ["C", 0.0, 0.3333, 0.2447], ["H", 0.1667, 0.6667, 0.2692], ["H", 0.3333, 0.0, 0.2692], ["H", 0.1667, 0.1667, 0.2692], ["H", 0.3333, 0.5, 0.2692], ["H", 0.5, 0.8333, 0.2692], ["H", 0.5, 0.3333, 0.2692], ["H", 0.6667, 0.6667, 0.2692], ["H", 0.8333, 0.0, 0.2692], ["H", 0.6667, 0.1667, 0.2692], ["H", 0.8333, 0.5, 0.2692], ["H", 0.0, 0.8333, 0.2692], ["H", 0.0, 0.3333, 0.2692], ["Sn", 0.5002, 0.1875, 0.6918], ["Sn", 0.1103, 0.5981, 0.7599], ["O", 0.661, 0.3258, 0.6631], ["O", 0.2268, 0.7051, 0.8974], ["O", 0.6736, 0.8546, 0.9623], ["O", 0.2198, 0.7278, 0.7931], ["O", 0.6219, 0.4027, 0.9104], ["O", 0.3318, 0.671, 0.666], ["O", 0.8214, 0.6706, 0.9604], ["O", 0.912, 0.4788, 0.7808], ["O", 0.9837, 0.0556, 0.7839], ["Sc", 0.8233, 0.5664, 0.8123], ["O", 0.3101, 0.2837, 0.7848], ["Sn", 0.3216, 0.5272, 0.6985], ["O", 0.4846, 0.7715, 0.9165], ["O", 0.3913, 0.2613, 0.716], ["Sc", 0.8366, 0.5073, 0.9342], ["O", 0.8149, 0.1644, 0.7716], ["O", 0.6917, 0.966, 0.8794], ["O", 0.5434, 0.6086, 0.8866], ["O", 0.1658, 0.341, 0.9617], ["O", 0.6069, 0.9329, 0.7202], ["Sn", 0.4418, 0.2477, 0.8164], ["O", 0.1989, 0.4004, 0.8984], ["O", 0.675, 0.2298, 0.7183], ["O", 0.1289, 0.0255, 0.8922], ["O", 0.2067, 0.3543, 0.7221], ["Sc", 0.8668, 0.3156, 0.6973], ["O", 0.5216, 0.614, 0.7194], ["O", 0.5414, 0.2424, 0.8563], ["Sc", 0.1804, 0.1904, 0.6926], ["O", 0.4996, 0.0028, 0.9613], ["O", 0.0229, 0.4887, 0.7192], ["O", 0.6126, 0.8219, 0.8274], ["O", 0.9393, 0.4318, 0.9057], ["O", 0.1899, 0.356, 0.6635], ["O", 0.8338, 0.8334, 0.7117], ["O", 0.5178, 0.9102, 0.7788], ["O", 0.9923, 0.4925, 0.9622], ["Sn", 0.9835, 0.6417, 0.694], ["Sc", 0.0242, 0.609, 0.8771], ["O", 0.8441, 0.6743, 0.6611], ["O", 0.7365, 0.8509, 0.7672], ["Sn", 0.6866, 0.6391, 0.6934], ["O", 0.1579, 0.8083, 0.6656], ["Sc", 0.6212, 0.6807, 0.936], ["O", 0.4105, 0.6189, 0.7874], ["O", 0.6739, 0.8221, 0.6634], ["O", 0.1058, 0.0776, 0.7305], ["O", 0.9139, 0.476, 0.841], ["Sc", 0.0999, 0.1955, 0.8765], ["Sn", 0.5837, 0.4506, 0.8682], ["O", 0.8065, 0.1479, 0.6629], ["Sn", 0.7931, 0.9845, 0.6942], ["Sn", 0.024, 0.3434, 0.9334], ["O", 0.8019, 0.8397, 0.9105], ["Sc", 0.9498, 0.8822, 0.7549], ["O", 0.9433, 0.6828, 0.9071], ["O", 0.9511, 0.1623, 0.906], ["O", 0.9749, 0.4882, 0.6628], ["O", 0.3851, 0.3776, 0.8449], ["Sn", 0.5317, 0.7541, 0.7532], ["O", 0.9979, 0.9976, 0.9611], ["O", 0.0976, 0.7956, 0.8485], ["Sc", 0.0613, 0.9176, 0.8163], ["O", 0.9115, 0.7518, 0.7902], ["Sn", 0.7868, 0.989, 0.805], ["O", 0.3076, 0.6013, 0.8438], ["Sn", 0.2612, 0.9652, 0.8697], ["O", 0.665, 0.1536, 0.9108], ["O", 0.3981, 0.0218, 0.7242], ["O", 0.3614, 0.1775, 0.9595], ["O", 0.9031, 0.953, 0.8395], ["O", 0.3804, 0.0049, 0.9077], ["Sc", 0.6248, 0.0975, 0.8663], ["O", 0.3264, 0.1616, 0.6625], ["O", 0.9249, 0.1739, 0.7136], ["O", 0.1701, 0.8382, 0.9589], ["O", 0.7582, 0.6373, 0.853], ["O", 0.3157, 0.665, 0.9629], ["Sn", 0.5258, 0.1949, 0.9339], ["O", 0.6793, 0.3386, 0.9631], ["Sn", 0.6108, 0.0942, 0.7544], ["Sn", 0.4018, 0.7833, 0.817], ["O", 0.9981, 0.0326, 0.6644], ["O", 0.4231, 0.9421, 0.846], ["O", 0.4766, 0.0034, 0.6653], ["O", 0.4877, 0.1651, 0.7769], ["O", 0.255, 0.0838, 0.8337], ["Sn", 0.3026, 0.1277, 0.7535], ["O", 0.8474, 0.1792, 0.9607], ["O", 0.1229, 0.7647, 0.7261], ["O", 0.1151, 0.4106, 0.78], ["O", 0.3235, 0.6819, 0.7287], ["O", 0.7687, 0.1511, 0.8287], ["Sn", 0.9337, 0.3413, 0.8125], ["O", 0.6183, 0.4361, 0.81], ["O", 0.0854, 0.2987, 0.8339], ["O", 0.1613, 0.9537, 0.7748], ["Sc", 0.9994, 0.8757, 0.9279], ["Sn", 0.3462, 0.6035, 0.8898], ["Sn", 0.2806, 0.4333, 0.8123], ["O", 0.7875, 0.5467, 0.7129], ["Sc", 0.7497, 0.0176, 0.9249], ["O", 0.5075, 0.5147, 0.6645], ["Sn", 0.3379, 0.8262, 0.9362], ["Sc", 0.0404, 0.2198, 0.7536], ["O", 0.5043, 0.5158, 0.9619], ["Sn", 0.7315, 0.8092, 0.8663], ["Sc", 0.3242, 0.8397, 0.7006]]}, "structure_after_r2scan": {"lattice_angstrom": [[9.228, 5.328, 0.0], [-9.228, 5.328, 0.0], [0.0, 0.0, 43.728]], "sites_fractional": [["Si", 0.9949, 0.4956, 0.6259], ["Si", 0.1636, 0.8282, 0.6282], ["Si", 0.9987, 0.004, 0.6279], ["Si", 0.1696, 0.3364, 0.6269], ["Si", 0.332, 0.6654, 0.628], ["Si", 0.3305, 0.1633, 0.6259], ["Si", 0.5, 0.4998, 0.6271], ["Si", 0.6665, 0.8297, 0.6266], ["Si", 0.4959, 0.9993, 0.628], ["Si", 0.6644, 0.3315, 0.6264], ["Si", 0.8354, 0.6671, 0.6244], ["Si", 0.8267, 0.1604, 0.6261], ["C", 0.1647, 0.6633, 0.6131], ["C", 0.3295, 0.9956, 0.6128], ["C", 0.1659, 0.1676, 0.6126], ["C", 0.3349, 0.5022, 0.6127], ["C", 0.499, 0.8328, 0.6141], ["C", 0.498, 0.3324, 0.6127], ["C", 0.666, 0.6643, 0.6121], ["C", 0.8308, 0.997, 0.6122], ["C", 0.6627, 0.1643, 0.6123], ["C", 0.831, 0.4979, 0.6115], ["C", 0.002, 0.8366, 0.6131], ["C", 0.9977, 0.3296, 0.6133], ["Si", 0.1666, 0.6662, 0.5695], ["Si", 0.3323, 0.9987, 0.5694], ["Si", 0.1663, 0.1667, 0.5693], ["Si", 0.3338, 0.5006, 0.5693], ["Si", 0.4997, 0.8335, 0.5697], ["Si", 0.4997, 0.3334, 0.5692], ["Si", 0.6663, 0.666, 0.5689], ["Si", 0.8329, 0.9993, 0.5691], ["Si", 0.6655, 0.1659, 0.5692], ["Si", 0.8326, 0.4992, 0.5687], ["Si", 0.0012, 0.8348, 0.5694], ["Si", 0.9996, 0.3325, 0.5694], ["C", 0.1667, 0.5, 0.5549], ["C", 0.3333, 0.8333, 0.5549], ["C", 0.1667, 1.0, 0.5549], ["C", 0.3333, 0.3333, 0.5549], ["C", 0.5, 0.6667, 0.5549], ["C", 0.5, 0.1667, 0.5549], ["C", 0.6667, 0.5, 0.5549], ["C", 0.8333, 0.8333, 0.5549], ["C", 0.6667, 1.0, 0.5549], ["C", 0.8333, 0.3333, 0.5549], ["C", 0.0, 0.6667, 0.5549], ["C", 0.0, 0.1667, 0.5549], ["Si", 0.1667, 0.5, 0.5115], ["Si", 0.3333, 0.8333, 0.5115], ["Si", 0.1667, 1.0, 0.5115], ["Si", 0.3333, 0.3333, 0.5115], ["Si", 0.5, 0.6667, 0.5115], ["Si", 0.5, 0.1667, 0.5115], ["Si", 0.6667, 0.5, 0.5115], ["Si", 0.8333, 0.8333, 0.5115], ["Si", 0.6667, 1.0, 0.5115], ["Si", 0.8333, 0.3333, 0.5115], ["Si", 0.0, 0.6667, 0.5115], ["Si", 0.0, 0.1667, 0.5115], ["C", 0.1667, 0.6667, 0.4971], ["C", 0.3333, 0.0, 0.4971], ["C", 0.1667, 0.1667, 0.4971], ["C", 0.3333, 0.5, 0.4971], ["C", 0.5, 0.8333, 0.4971], ["C", 0.5, 0.3333, 0.4971], ["C", 0.6667, 0.6667, 0.4971], ["C", 0.8333, 0.0, 0.4971], ["C", 0.6667, 0.1667, 0.4971], ["C", 0.8333, 0.5, 0.4971], ["C", 0.0, 0.8333, 0.4971], ["C", 0.0, 0.3333, 0.4971], ["Si", 0.1667, 0.6667, 0.4539], ["Si", 0.3333, 0.0, 0.4539], ["Si", 0.1667, 0.1667, 0.4539], ["Si", 0.3333, 0.5, 0.4539], ["Si", 0.5, 0.8333, 0.4539], ["Si", 0.5, 0.3333, 0.4539], ["Si", 0.6667, 0.6667, 0.4539], ["Si", 0.8333, 0.0, 0.4539], ["Si", 0.6667, 0.1667, 0.4539], ["Si", 0.8333, 0.5, 0.4539], ["Si", 0.0, 0.8333, 0.4539], ["Si", 0.0, 0.3333, 0.4539], ["C", 1.0, 0.5, 0.4397], ["C", 0.1667, 0.8333, 0.4397], ["C", 0.0, 0.0, 0.4397], ["C", 0.1667, 0.3333, 0.4397], ["C", 0.3333, 0.6667, 0.4397], ["C", 0.3333, 0.1667, 0.4397], ["C", 0.5, 0.5, 0.4397], ["C", 0.6667, 0.8333, 0.4397], ["C", 0.5, 1.0, 0.4397], ["C", 0.6667, 0.3333, 0.4397], ["C", 0.8333, 0.6667, 0.4397], ["C", 0.8333, 0.1667, 0.4397], ["Si", 1.0, 0.5, 0.3964], ["Si", 0.1667, 0.8333, 0.3964], ["Si", 0.0, 0.0, 0.3964], ["Si", 0.1667, 0.3333, 0.3964], ["Si", 0.3333, 0.6667, 0.3964], ["Si", 0.3333, 0.1667, 0.3964], ["Si", 0.5, 0.5, 0.3964], ["Si", 0.6667, 0.8333, 0.3964], ["Si", 0.5, 1.0, 0.3964], ["Si", 0.6667, 0.3333, 0.3964], ["Si", 0.8333, 0.6667, 0.3964], ["Si", 0.8333, 0.1667, 0.3964], ["C", 0.1667, 0.6667, 0.382], ["C", 0.3333, 0.0, 0.382], ["C", 0.1667, 0.1667, 0.382], ["C", 0.3333, 0.5, 0.382], ["C", 0.5, 0.8333, 0.382], ["C", 0.5, 0.3333, 0.382], ["C", 0.6667, 0.6667, 0.382], ["C", 0.8333, 0.0, 0.382], ["C", 0.6667, 0.1667, 0.382], ["C", 0.8333, 0.5, 0.382], ["C", 0.0, 0.8333, 0.382], ["C", 0.0, 0.3333, 0.382], ["H", 0.1667, 0.6667, 0.3575], ["H", 0.3333, 0.0, 0.3575], ["H", 0.1667, 0.1667, 0.3575], ["H", 0.3333, 0.5, 0.3575], ["H", 0.5, 0.8333, 0.3575], ["H", 0.5, 0.3333, 0.3575], ["H", 0.6667, 0.6667, 0.3575], ["H", 0.8333, 0.0, 0.3575], ["H", 0.6667, 0.1667, 0.3575], ["H", 0.8333, 0.5, 0.3575], ["H", 0.0, 0.8333, 0.3575], ["H", 0.0, 0.3333, 0.3575], ["Si", 0.0008, 0.4995, 0.0007], ["Si", 0.1672, 0.8336, 0.9985], ["Si", 0.0014, 0.0008, 0.9986], ["Si", 0.1681, 0.3345, 0.9997], ["Si", 0.3301, 0.6644, 0.0009], ["Si", 0.3404, 0.1695, 0.9975], ["Si", 0.5004, 0.5023, 0.9997], ["Si", 0.6693, 0.8379, 0.0005], ["Si", 0.5002, 0.9991, 0.0006], ["Si", 0.6689, 0.3344, 0.0012], ["Si", 0.8314, 0.6682, 0.9993], ["Si", 0.8378, 0.1692, 0.9994], ["C", 0.1654, 0.6679, 0.0146], ["C", 0.3337, 0.0003, 0.0135], ["C", 0.1708, 0.1674, 0.0126], ["C", 0.3335, 0.4999, 0.0145], ["C", 0.4998, 0.8331, 0.0143], ["C", 0.5021, 0.3354, 0.014], ["C", 0.6675, 0.6696, 0.0143], ["C", 0.8363, 0.003, 0.0142], ["C", 0.6682, 0.166, 0.0139], ["C", 0.8345, 0.5023, 0.0142], ["C", 0.0008, 0.8334, 0.0132], ["C", 0.0015, 0.334, 0.0148], ["Si", 0.166, 0.667, 0.0575], ["Si", 0.3328, 0.9999, 0.057], ["Si", 0.1678, 0.1666, 0.0565], ["Si", 0.3332, 0.4997, 0.0574], ["Si", 0.4998, 0.8332, 0.0575], ["Si", 0.4998, 0.3335, 0.0572], ["Si", 0.6669, 0.6672, 0.0574], ["Si", 0.8341, 0.0007, 0.0573], ["Si", 0.6669, 0.1661, 0.0574], ["Si", 0.8335, 0.5008, 0.0575], ["Si", 0.0003, 0.8331, 0.0568], ["Si", 0.0002, 0.3331, 0.0575], ["C", 0.1667, 0.5, 0.0719], ["C", 0.3333, 0.8333, 0.0719], ["C", 0.1667, 1.0, 0.0719], ["C", 0.3333, 0.3333, 0.0719], ["C", 0.5, 0.6667, 0.0719], ["C", 0.5, 0.1667, 0.0719], ["C", 0.6667, 0.5, 0.0719], ["C", 0.8333, 0.8333, 0.0719], ["C", 0.6667, 1.0, 0.0719], ["C", 0.8333, 0.3333, 0.0719], ["C", 0.0, 0.6667, 0.0719], ["C", 0.0, 0.1667, 0.0719], ["Si", 0.1667, 0.5, 0.1152], ["Si", 0.3333, 0.8333, 0.1152], ["Si", 0.1667, 1.0, 0.1152], ["Si", 0.3333, 0.3333, 0.1152], ["Si", 0.5, 0.6667, 0.1152], ["Si", 0.5, 0.1667, 0.1152], ["Si", 0.6667, 0.5, 0.1152], ["Si", 0.8333, 0.8333, 0.1152], ["Si", 0.6667, 1.0, 0.1152], ["Si", 0.8333, 0.3333, 0.1152], ["Si", 0.0, 0.6667, 0.1152], ["Si", 0.0, 0.1667, 0.1152], ["C", 0.1667, 0.6667, 0.1296], ["C", 0.3333, 0.0, 0.1296], ["C", 0.1667, 0.1667, 0.1296], ["C", 0.3333, 0.5, 0.1296], ["C", 0.5, 0.8333, 0.1296], ["C", 0.5, 0.3333, 0.1296], ["C", 0.6667, 0.6667, 0.1296], ["C", 0.8333, 0.0, 0.1296], ["C", 0.6667, 0.1667, 0.1296], ["C", 0.8333, 0.5, 0.1296], ["C", 0.0, 0.8333, 0.1296], ["C", 0.0, 0.3333, 0.1296], ["Si", 0.1667, 0.6667, 0.1728], ["Si", 0.3333, 0.0, 0.1728], ["Si", 0.1667, 0.1667, 0.1728], ["Si", 0.3333, 0.5, 0.1728], ["Si", 0.5, 0.8333, 0.1728], ["Si", 0.5, 0.3333, 0.1728], ["Si", 0.6667, 0.6667, 0.1728], ["Si", 0.8333, 0.0, 0.1728], ["Si", 0.6667, 0.1667, 0.1728], ["Si", 0.8333, 0.5, 0.1728], ["Si", 0.0, 0.8333, 0.1728], ["Si", 0.0, 0.3333, 0.1728], ["C", 1.0, 0.5, 0.187], ["C", 0.1667, 0.8333, 0.187], ["C", 0.0, 0.0, 0.187], ["C", 0.1667, 0.3333, 0.187], ["C", 0.3333, 0.6667, 0.187], ["C", 0.3333, 0.1667, 0.187], ["C", 0.5, 0.5, 0.187], ["C", 0.6667, 0.8333, 0.187], ["C", 0.5, 1.0, 0.187], ["C", 0.6667, 0.3333, 0.187], ["C", 0.8333, 0.6667, 0.187], ["C", 0.8333, 0.1667, 0.187], ["Si", 1.0, 0.5, 0.2303], ["Si", 0.1667, 0.8333, 0.2303], ["Si", 0.0, 0.0, 0.2303], ["Si", 0.1667, 0.3333, 0.2303], ["Si", 0.3333, 0.6667, 0.2303], ["Si", 0.3333, 0.1667, 0.2303], ["Si", 0.5, 0.5, 0.2303], ["Si", 0.6667, 0.8333, 0.2303], ["Si", 0.5, 1.0, 0.2303], ["Si", 0.6667, 0.3333, 0.2303], ["Si", 0.8333, 0.6667, 0.2303], ["Si", 0.8333, 0.1667, 0.2303], ["C", 0.1667, 0.6667, 0.2447], ["C", 0.3333, 0.0, 0.2447], ["C", 0.1667, 0.1667, 0.2447], ["C", 0.3333, 0.5, 0.2447], ["C", 0.5, 0.8333, 0.2447], ["C", 0.5, 0.3333, 0.2447], ["C", 0.6667, 0.6667, 0.2447], ["C", 0.8333, 0.0, 0.2447], ["C", 0.6667, 0.1667, 0.2447], ["C", 0.8333, 0.5, 0.2447], ["C", 0.0, 0.8333, 0.2447], ["C", 0.0, 0.3333, 0.2447], ["H", 0.1667, 0.6667, 0.2692], ["H", 0.3333, 0.0, 0.2692], ["H", 0.1667, 0.1667, 0.2692], ["H", 0.3333, 0.5, 0.2692], ["H", 0.5, 0.8333, 0.2692], ["H", 0.5, 0.3333, 0.2692], ["H", 0.6667, 0.6667, 0.2692], ["H", 0.8333, 0.0, 0.2692], ["H", 0.6667, 0.1667, 0.2692], ["H", 0.8333, 0.5, 0.2692], ["H", 0.0, 0.8333, 0.2692], ["H", 0.0, 0.3333, 0.2692], ["Sn", 0.5041, 0.1805, 0.6916], ["Sn", 0.1174, 0.5909, 0.7598], ["O", 0.6631, 0.3268, 0.664], ["O", 0.2288, 0.6971, 0.898], ["O", 0.6746, 0.8486, 0.9629], ["O", 0.2243, 0.716, 0.794], ["O", 0.6225, 0.3958, 0.9104], ["O", 0.3325, 0.668, 0.6666], ["O", 0.8221, 0.6647, 0.9612], ["O", 0.9225, 0.4751, 0.7823], ["O", 0.9888, 0.0497, 0.7845], ["Sc", 0.8336, 0.5631, 0.8132], ["O", 0.319, 0.2764, 0.7858], ["Sn", 0.3316, 0.5231, 0.6975], ["O", 0.4847, 0.7602, 0.9177], ["O", 0.3994, 0.2547, 0.7169], ["Sc", 0.8377, 0.5024, 0.9351], ["O", 0.8178, 0.1584, 0.7727], ["O", 0.6953, 0.9565, 0.8813], ["O", 0.5487, 0.6019, 0.8862], ["O", 0.1663, 0.338, 0.9626], ["O", 0.6209, 0.9311, 0.7216], ["Sn", 0.4471, 0.237, 0.8173], ["O", 0.2045, 0.3974, 0.8999], ["O", 0.6795, 0.2256, 0.7186], ["O", 0.1379, 0.0236, 0.8927], ["O", 0.2175, 0.3531, 0.7225], ["Sc", 0.8708, 0.3112, 0.697], ["O", 0.5274, 0.607, 0.7204], ["O", 0.5406, 0.2283, 0.8579], ["Sc", 0.1843, 0.1866, 0.6928], ["O", 0.4983, 0.9972, 0.962], ["O", 0.0218, 0.4811, 0.7203], ["O", 0.6185, 0.8179, 0.8287], ["O", 0.9409, 0.4254, 0.9066], ["O", 0.1903, 0.352, 0.6644], ["O", 0.8367, 0.8315, 0.7126], ["O", 0.5252, 0.9043, 0.7794], ["O", 0.9915, 0.4878, 0.9631], ["Sn", 0.9854, 0.6366, 0.6942], ["Sc", 0.0257, 0.602, 0.8781], ["O", 0.846, 0.6707, 0.6619], ["O", 0.7401, 0.8382, 0.7692], ["Sn", 0.6913, 0.6385, 0.6933], ["O", 0.1585, 0.8069, 0.6664], ["Sc", 0.6238, 0.6745, 0.9366], ["O", 0.4219, 0.6134, 0.7882], ["O", 0.6757, 0.8186, 0.6643], ["O", 0.1132, 0.0747, 0.7312], ["O", 0.9159, 0.465, 0.8419], ["Sc", 0.1088, 0.1945, 0.8778], ["Sn", 0.5913, 0.444, 0.8674], ["O", 0.8081, 0.1446, 0.6635], ["Sn", 0.8025, 0.9835, 0.6935], ["Sn", 0.0254, 0.3391, 0.9345], ["O", 0.8076, 0.8341, 0.9114], ["Sc", 0.9548, 0.8752, 0.7552], ["O", 0.9525, 0.6794, 0.9088], ["O", 0.9593, 0.1585, 0.9074], ["O", 0.978, 0.4857, 0.6635], ["O", 0.3863, 0.3664, 0.8458], ["Sn", 0.5387, 0.7488, 0.7533], ["O", 0.996, 0.9919, 0.9617], ["O", 0.0987, 0.7895, 0.8495], ["Sc", 0.0672, 0.9147, 0.8169], ["O", 0.9206, 0.7474, 0.7909], ["Sn", 0.7917, 0.9816, 0.8056], ["O", 0.3143, 0.5943, 0.8439], ["Sn", 0.2658, 0.9569, 0.8702], ["O", 0.6668, 0.1448, 0.9119], ["O", 0.4051, 0.0134, 0.7248], ["O", 0.3641, 0.1731, 0.9601], ["O", 0.9075, 0.9453, 0.8401], ["O", 0.3799, 0.9961, 0.9088], ["Sc", 0.6305, 0.0888, 0.8676], ["O", 0.3287, 0.1583, 0.6634], ["O", 0.9309, 0.1711, 0.7143], ["O", 0.171, 0.834, 0.9598], ["O", 0.7715, 0.6329, 0.8549], ["O", 0.3142, 0.6606, 0.964], ["Sn", 0.5274, 0.1876, 0.9345], ["O", 0.6792, 0.3338, 0.9636], ["Sn", 0.6161, 0.0863, 0.7539], ["Sn", 0.4087, 0.7763, 0.8172], ["O", 0.9987, 0.0283, 0.6653], ["O", 0.4264, 0.9291, 0.8474], ["O", 0.4802, 0.0004, 0.6659], ["O", 0.4959, 0.1582, 0.7779], ["O", 0.262, 0.0743, 0.8341], ["Sn", 0.3108, 0.1213, 0.7537], ["O", 0.8494, 0.1751, 0.9615], ["O", 0.1265, 0.7573, 0.7264], ["O", 0.1225, 0.4032, 0.7805], ["O", 0.3291, 0.6754, 0.7288], ["O", 0.7794, 0.144, 0.8304], ["Sn", 0.94, 0.3336, 0.8131], ["O", 0.6251, 0.429, 0.8149], ["O", 0.0936, 0.2962, 0.8349], ["O", 0.1682, 0.9489, 0.7751], ["Sc", 0.0068, 0.873, 0.929], ["Sn", 0.3513, 0.5984, 0.8898], ["Sn", 0.2883, 0.4264, 0.8126], ["O", 0.7936, 0.5512, 0.7148], ["Sc", 0.7581, 0.0117, 0.9264], ["O", 0.5055, 0.5127, 0.6655], ["Sn", 0.3386, 0.819, 0.9369], ["Sc", 0.0477, 0.2149, 0.7537], ["O", 0.5056, 0.5142, 0.9628], ["Sn", 0.7373, 0.8022, 0.8671], ["Sc", 0.323, 0.8315, 0.7001]]}, "definitions": "The barrier for holes is the channel's valence edge less the insulator's, and that for electrons is the insulator's conduction edge less the channel's. By our own rule, the glass's valence edge passes over one filled level for every 20 anions, which in oxides usually puts it 0.2 to 0.7 eV under the highest, and with nitrogen can put it further. Its conduction edge passes over up to as many empty levels that are spread over fewer than ten atoms.", "run_times": ["r²SCAN and HSE06 on the channel's crystal (8 atoms): 8 s on 16 vCPUs (Intel Xeon).", "melt, quench and vibrations of the glass with PET-MAD, 6 runs (112 atoms): 2,767 to 2,899 s each on 4 vCPUs (AMD EPYC).", "r²SCAN relaxation of the glass in the DFT code, 6 runs (112 atoms): 122 to 1,559 s each on 16 vCPUs (AMD EPYC, Intel Xeon).", "levels of the glass in the DFT code, once with HSE06 and twice with dielectric-dependent PBE0, 6 runs (112 atoms): 342 to 696 s each on 16 vCPUs (AMD EPYC, Intel Xeon).", "melt and quench of the insulator on the channel with PET-MAD, 10 runs (278 atoms): 900 to 1,630 s each on 16 vCPUs (AMD EPYC, Intel Xeon).", "r²SCAN relaxation of the stack in the DFT code, 10 runs (374 atoms): 197 to 1,348 s each on 16 vCPUs (Intel Xeon)."]}